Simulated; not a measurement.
{"formula": "CsSrTiI6", "space_group": "P1", "property": "magnetic ground state among collinear orders", "method": {"name": "r²SCAN+U+rVV10 (U = 1.4 eV on Ti)", "program": "dft", "known_error": "On oxides and halides with a U in our tests, it told rightly whether a magnet has a net moment or is an antiferromagnet in 158 of 184, missed measured ordered moments by 0.3 μB on average, and gave an order to 10 of 11 that really have none. Its competing phases and elements may have used any of our builds. Put on one zero, their energies agreed within 0.13 meV per atom in nine of ten, but about one magnetic run in fifty ended in another state."}, "notes": ["The moments are spins alone, and a site's is that within a sphere whose radius is about 0.4 of its atom's shortest bond.", "The values with spin–orbit coupling rest on a further run, with no atom moved and the spins started along c. All the others leave it out.", "In our tests on five chlorides and bromides, the gap in r²SCAN with a U was up to 1.5 eV too narrow.", "A U can give moments to a compound with one d electron that really has none, as it does the metal SrVO₃, and VO₂, whose ions really pair.", "With a U, an order of the d orbitals can distort a crystal far more than it really does."], "caution": "Some of these results are doubtful; see the notes after them.", "structure": {"cell": {"a": 6.887, "b": 7.888, "c": 7.928, "alpha": 60.53, "beta": 89.4, "gamma": 89.48}, "sites": [["Cs", "1a", 0, 0, 0], ["Sr", "1a", 0.3617, 0.3347, 0.3287], ["Ti", "1a", 0.2747, 0.6717, 0.6633], ["I", "1a", 0.0249, 0.9962, 0.5423], ["I", "1a", 0.0265, 0.464, 0.9937], ["I", "1a", 0.027, 0.5474, 0.4627], ["I", "1a", 0.5033, 0.3357, 0.7314], ["I", "1a", 0.5055, 0.7365, 0.9184], ["I", "1a", 0.5058, 0.9252, 0.3327]], "relaxed_in": "r²SCAN+U+rVV10 (U = 1.4 eV on Ti)", "starting_structure": "a calculated one from the Alexandria database"}, "values": {"magnetic_order": "ferromagnetic", "kind_of_order_is_decided_in_this_method": false, "net_moment_μB_per_formula_unit": 1.0, "magnetisation_T": 0.031, "site_moments_μB": {"Ti": 0.97}, "with_spin_orbit": {"sizes_of_spin_moments_μB": {"Ti": 0.97}, "net_spin_moment_μB_per_formula_unit": 1.0}, "without_it_on_the_same_k_points": {"sizes_of_spin_moments_μB": {"Ti": 0.97}, "net_spin_moment_μB_per_formula_unit": 1.0}, "list_of_orders": [{"order": "parallel spins", "energy_meV_per_magnetic_atom": 0}, {"order": "spins opposed in all of the Ti–Ti pairs at 6.89 Å, none at 7.89 Å and none at 7.93 Å", "energy_meV_per_magnetic_atom": 0.1}, {"order": "spins opposed in none of the Ti–Ti pairs at 6.89 Å, all at 7.89 Å and all at 7.93 Å", "energy_meV_per_magnetic_atom": 0.3}, {"order": "spins opposed in none of the Ti–Ti pairs at 6.89 Å, all at 7.89 Å and none at 7.93 Å", "energy_meV_per_magnetic_atom": 0.3}]}, "ground_state": {"method": "r²SCAN+U+rVV10", "program": "dft", "energy_above_hull_meV_per_atom": 61}, "notes_on_the_results": {"notes": ["By their coarse meshes of k-points, the list's energies can be several meV off.", "The lowest orders that were compared lie within 1 meV per magnetic atom of each other, so in this method the crystal would order only below about 10 K, if at all, unless other pairs of spins couple more strongly.", "The crystal's relaxation moved far from the starting structure.", "The crystal's relaxation began in space group P312 with 9 atoms in the primitive cell, and didn't keep that symmetry.", "The magnetic order is undecided, since the lowest states are too close to rank with confidence. One of them has opposed spins and no net moment, and the values are for another.", "This is the lowest state found from 13 collinear starts. The list's distances and energies, per Ti, are from rougher runs with fewer k-points, on the structure relaxed from parallel spins. With the full k-points, and relaxed only where that promised a gain, the best other state lies 0.1 meV per Ti higher. The gap depends on the order: in r²SCAN+U+rVV10 and on the same k-points, another state, with opposed spins and no net moment, has a gap that is 0.09 eV wider. In the rougher runs, an opposed order at +0.4 meV per Ti has a gap in r²SCAN+U+rVV10 that is 0.17 eV wider than parallel spins'. The list leaves out further states, from +0.4 up.", "The electrons with a U may settle in several states, and this is the lowest that a search found in this cell. The orbitals with a U have less symmetry than the starting structure, and the atoms were free to follow. A run that starts from free atoms' orbitals, with high parallel spins, ends instead in a metal. That lies 47 meV per atom above the lowest state that a search of the orbitals finds, with both on a starting guess that a learned potential had relaxed and DFT hadn't."]}}